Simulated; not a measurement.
{"material": "5 layers of MoS₂, stacked as AbA CaC AcA CaC AcA", "series": ["5 layers of MoS₂: the stacking changes"], "method": "Plane-wave PAW DFT in VASP, with static nuclei and a dipole correction, for a free-standing stack. It's relaxed in r²SCAN+rVV10 at 380 eV and 12×12 k-points, and again in each of rev-vdW-DF2, optB86b-vdW and LDA, on that method's own lattice. The lattice is the lone layer's. HSE06-D3(BJ) gives single points on the r²SCAN+rVV10 structures, at 350 eV and 6×6 k-points. Levels are generalised Kohn–Sham ones, on the mesh and the lines of symmetry, or for HSE06 on its mesh and at the main method's edges and valleys. Spin–orbit coupling is left out unless it's named, and starts with spin were tried in r²SCAN+rVV10. Each layer's type of structure is assumed, and it may never have been made in that form. The stacking is chosen, and keeps its threefold symmetry. It needn't be the lowest. The FFT grids are set by hand, so that compared runs share them, and VASP warns wherever one is under its accurate size.", "definitions": "A stacking's letters are its planes' sites from the bottom, with capitals for the anions and a space between layers. Two layers are parallel if the sites run the same way from the first plane of each to its second. The binding energy is against the layers alone on the same lattice, per area of one interface, and a spacing is between the facing planes of atoms. The potential's step is the electrostatic potential in the vacuum above less that below, and so is positive where the dipole points up. An electron's vacuum level is that much higher below than above. The polarisation is the dipole per area, which is ε₀ times the step. The moved electrons are those that cross the middle of a gap as the layers are put together.", "known_errors": ["Against measurements, r²SCAN+rVV10's mean absolute error, as a share of their mean, is 16% for the steps of BN's and four dichalcogenides' parallel stacks of 2 to 6 layers (chiefly Wang et al., arXiv:2108.07659, and Cao et al., arXiv:2407.20303; 14 values, mostly too low; 18% in changes between like cases, with 13 of 16 the right way; mark met); 0.3% for hexagonal layers' lattice constants, against their bulk crystals' (11 values, mostly too high; 2.2% in changes between like cases, with 53 of 53 the right way; mark met); 1.6% for the distances between layers' middles, against their bulk crystals' (13 values, mostly too high; 3.4% in changes between like cases, with 67 of 67 the right way; mark met). The marks are our own, and were set beforehand.", "r²SCAN+rVV10's steps are 10% off measured ones in bilayers and 20% in thicker stacks, for BN and dichalcogenides. It puts MoS₂'s above those of WS₂, MoSe₂ and WSe₂, where the one study of all four puts it lowest.", "The LDA has no long-range dispersion. Its binding energies in an early sample of bilayers differ from r²SCAN+rVV10's by 34% (144 cases, mostly below, and 50% at worst).", "Band edges and gaps weren't checked against measurements. These methods' gaps, HSE06's included, are usually under a free layer's quasiparticle gap."], "layers": [{"layer": "MoS₂", "structure": "trigonal prismatic (H)", "r²SCAN+rVV10": {"own_lattice_constant_A": 3.171, "strain_percent": 0.0, "size_of_its_own_step_V": 0.0}}], "each_layer_against_the_one_below": ["parallel", "antiparallel", "antiparallel", "antiparallel"], "lattice_constant_A": {"r²SCAN+rVV10": 3.171, "rev-vdW-DF2": 3.163, "optB86b-vdW": 3.161, "LDA": 3.12}, "binding_energy_meV_per_A2": {"r²SCAN+rVV10": 22.3, "LDA": 12.79}, "spacings_from_the_bottom_A": {"r²SCAN+rVV10": [3.097, 3.108, 3.107, 3.115], "rev-vdW-DF2": [3.018, 3.041, 3.041, 3.042], "optB86b-vdW": [3.048, 3.058, 3.058, 3.058], "LDA": [2.896, 2.929, 2.929, 2.925]}, "potential's_step_mV": {"r²SCAN+rVV10": 55.9, "rev-vdW-DF2": 63.0, "optB86b-vdW": 58.1, "LDA": 83.4, "HSE06-D3(BJ)": 51.2}, "methods_agree_on_its_sign": "yes", "polarisation_pC_per_m": {"r²SCAN+rVV10": 0.495, "rev-vdW-DF2": 0.558, "optB86b-vdW": 0.514, "LDA": 0.738, "HSE06-D3(BJ)": 0.453}, "rise_of_the_mean_potential_at_the_atoms_from_each_layer_to_the_next_mV": {"r²SCAN+rVV10": [62.2, 0.0, -0.2, -7.5], "rev-vdW-DF2": [69.9, -0.2, -0.1, -8.7], "rev-vdW-DF2 with spin–orbit coupling": [69.8, -0.2, -0.1, -8.7], "optB86b-vdW": [64.1, 0.0, -0.1, -7.6], "LDA": [93.6, -0.7, 0.1, -12.9], "HSE06": [56.6, -0.1, -0.2, -6.5]}, "electrons_moved_up_across_each_gap_1e12_per_cm2": {"r²SCAN+rVV10": [-1.8, 0.03, 0.0, 0.07]}, "gap_eV": {"r²SCAN+rVV10": 1.106, "rev-vdW-DF2": 0.938, "rev-vdW-DF2 with spin–orbit coupling": 0.93, "optB86b-vdW": 0.972, "LDA": 0.804, "HSE06": 1.547}, "valence_and_conduction_edges_against_the_vacuum_above_eV": {"r²SCAN+rVV10": [-5.527, -4.421], "rev-vdW-DF2": [-5.543, -4.605], "rev-vdW-DF2 with spin–orbit coupling": [-5.54, -4.61], "optB86b-vdW": [-5.516, -4.544], "LDA": [-5.438, -4.634], "HSE06": [-5.766, -4.219]}, "their_places": {"r²SCAN+rVV10": ["Γ, with 10%, 31%, 35%, 21% and 4% on the layers from the bottom", "0.53 of the way from Γ to K, with 4%, 21%, 35%, 29% and 10% on the layers from the bottom"], "rev-vdW-DF2 with spin–orbit coupling": ["Γ, with 11%, 32%, 34%, 19% and 4% on the layers from the bottom", "0.53 of the way from Γ to K, with 5%, 23%, 31%, 31% and 10% on the layers from the bottom"], "HSE06": ["Γ, with 9%, 30%, 35%, 21% and 4% on the layers from the bottom", "K, with 0%, 33%, 33%, 33% and 0% on the layers from the bottom"]}, "r²SCAN+rVV10_structure": {"cell_A": [[2.7463, -1.5856, 0.0], [2.7463, 1.5856, 0.0], [0.0, 0.0, 43.0]], "fractional_positions": {"S": "0.0000 0.0000 0.1744; 0.0000 0.0000 0.2469; 0.6667 0.6667 0.3189; 0.6667 0.6667 0.3914; 0.0000 0.0000 0.4637; 0.0000 0.0000 0.5362; 0.6667 0.6667 0.6084; 0.6667 0.6667 0.6809; 0.0000 0.0000 0.7534; 0.0000 0.0000 0.8259", "Mo": "0.3333 0.3333 0.2106; 0.0000 0.0000 0.3551; 0.6667 0.6667 0.4999; 0.0000 0.0000 0.6447; 0.6667 0.6667 0.7896"}}, "run_times": ["r²SCAN+rVV10 relaxation in VASP, 3 runs (3 atoms): 91 to 119 s each on 8 vCPUs (AMD EPYC).", "r²SCAN+rVV10 relaxation in VASP (15 atoms): 812 s on 16 vCPUs (AMD EPYC).", "r²SCAN+rVV10 single point and bands in VASP (15 atoms): 358 s on 32 vCPUs (AMD EPYC).", "rev-vdW-DF2 relaxation in VASP, 3 runs (3 to 15 atoms): 71 to 459 s each on 8 vCPUs (AMD EPYC).", "rev-vdW-DF2 single point and bands in VASP (15 atoms): 153 s on 16 vCPUs (AMD EPYC).", "rev-vdW-DF2 single point and bands with spin–orbit coupling in VASP (15 atoms): 1,168 s on 32 vCPUs (Intel Xeon).", "optB86b-vdW relaxation in VASP, 3 runs (3 to 15 atoms): 59 to 664 s each on 8 vCPUs (AMD EPYC).", "optB86b-vdW single point and bands in VASP (15 atoms): 311 s on 16 vCPUs (AMD EPYC).", "LDA relaxation in VASP, 3 runs (3 to 15 atoms): 29 to 1,410 s each on 8 vCPUs (AMD EPYC).", "LDA single point and bands in VASP (15 atoms): 318 s on 16 vCPUs (AMD EPYC).", "r²SCAN+rVV10 single points with spin in VASP (15 atoms): 1,126 s on 16 vCPUs (AMD EPYC).", "r²SCAN+rVV10 single points of the layers, together and alone, in VASP (15 atoms): 498 s on 16 vCPUs (Intel Xeon).", "HSE06-D3(BJ) single point in VASP (15 atoms): 1,096 s on 32 vCPUs (AMD EPYC)."]}